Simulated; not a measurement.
{"step": "Mo(N(CH3)2)* + H* → Mo* + HN(CH3)2*", "face": "Mo(321)", "about": "Part of a network of reactions for the thermal atomic layer deposition of Mo on itself. The slab was cut from the crystal at rev-vdW-DF2's lattice (a = 3.149 Å), and is 8.2 Å thick, with its lowest 45% of atoms held. It has narrow (110) terraces, between close-packed steps. In rev-vdW-DF2's tests of this slab with Cl, CO and an adatom, a finer k-mesh than the energies' moved an energy of adsorption by up to 0.02 eV (0.9%), a wider cell (where the site was the same) by 0.010 eV (0.5%), and more held layers by 0.007 eV (0.4%), where the percentages are of those energies' mean size.", "method": "Plane-wave PAW DFT in our DFT code. rev-vdW-DF2 made the structures and vibrations, from starts that learned potentials proposed, and r²SCAN+rVV10, optB88-vdW and RPBE are single points on those structures. optB88-vdW is close kin to rev-vdW-DF2, so their agreement shows little, and RPBE has no dispersion, so it binds large fragments too weakly. A star marks what is adsorbed. Each fragment is alone in its cell on a clean face, where a film that grows is crowded and rough. Energies are electronic, with no zero-point energy unless they say so. The slab is Mo66, with its lowest 30 atoms held, in a cell of 1.11 nm² by 25 Å, with a dipole correction. Its k-mesh is 2×2 shifted for structures and 3×3 for energies, which are extrapolated from a Gaussian smearing of 0.2 eV. Each energy had a search for lower electronic states. rev-vdW-DF2's also tested for a magnet, and the other methods have spin only where it found one. Wavenumbers are with the slab held still, so by the reduced mass the stretch of a bond to one of its atoms is too low, by up to about half where that atom is much the lighter. Reactants and products are each at their lowest found, and apart, from runs that aren't among those timed here. Atoms count as bonded within 1.22 times the sum of their covalent radii plus 0.1 Å, and hollows of different stacking aren't told apart.", "search": "The learned potential PET-MAD began 18 scans and 40 guesses with the bonds half made, and refined the lowest, which it also tried at 24 other places. Another learned potential climbed from 32 copies of the lowest tops. DFT tried 3 of the lowest paths, and a lower one may exist. Moves between sites and conformers are taken to be faster than the step. One calculator jumped between all these structures, which is the likely cause of any warning on its trajectory's energy.", "known_errors": ["Against 15 barriers of small molecules on Ru, Rh, Ir and NiAl, derived from measurements (three are those of functionals that match molecular beams, one of them RPBE), the mean absolute error was 0.41 eV (46% of the mean size) in rev-vdW-DF2, 0.50 (55%) in r²SCAN+rVV10, 0.35 (39%) in optB88-vdW and 0.16 (18%) in RPBE. On average rev-vdW-DF2 put the 7 from the gas 0.56 eV (77%) too low, the 5 splittings on the surface 0.29 eV (31%) too low and the 3 recombinations 0.28 eV (22%) too high. In rev-vdW-DF2, 29 differences between them of over 0.2 eV (0.87 on average) were 58% off, and 86% had the right sign. So rev-vdW-DF2 missed our pass mark (0.2 eV and 25%, with differences under 50% off and 85% right in sign). RPBE met it. Trends between faces are barely tested. No measured case had a halogen, a precursor or a large ligand, or was on Mo or a silicide.", "In all 26 whole reactions that were checked against tabulated enthalpies (of metal halides, carbonyls and RuO₄), all four methods put the way from the gaseous precursor to the film too far uphill, by a mean 1.6 to 1.9 eV a molecule (47% to 57% of the mean size). Their spread doesn't show this error, and how it's shared among the steps is unknown.", "A random 162 steps were searched again on PET-MAD alone, about three times as hard and from another seed. In rev-vdW-DF2 its top was over 0.1 eV lower (about 14% of a typical barrier) in 24, and that much higher in 11. Only 10 of the lower ones were converged saddles that lead to the products, and those were at most 0.5 eV lower.", "As a test of the program alone, VASP made r²SCAN+rVV10 single points on the same structures for 1099 steps of smaller fragments without spin. Its barriers differed from our DFT code's by a mean 0.004 eV (0.6% of their mean size), and by at most 0.03."], "outcome": "The top is a saddle that was converged on DFT's forces, with a negative curvature along its mode. DFT relaxations from its two sides gave the structures before and after it. Those could stop at 0.05 eV/Å, so either may be a shelf and no true minimum. It's the highest point of a path of several stages, not all of which DFT followed.", "top_above_the_reactants_eV": {"rev-vdW-DF2": 1.5, "r²SCAN+rVV10": 1.65, "optB88-vdW": 1.49, "RPBE": 1.55, "range": "0.16 eV, 10% of their mean size (0.16 eV without RPBE)"}, "reaction_energy_eV": {"rev-vdW-DF2": 0.84, "r²SCAN+rVV10": 0.98, "optB88-vdW": 0.83, "RPBE": 0.72, "range": "0.26 eV, 31% of their mean size (0.15 eV without RPBE)", "signs": "agree"}, "rates": {"about": "By transition-state theory, at kT/h over the highest in free energy of the top and the two sides, with no tunnelling, diffusion or count of equivalent paths. Where two fragments meet, a constant is per site, and is to be multiplied by both coverages. The adsorbate's atoms vibrate harmonically on a rigid slab, with imaginary modes and those under 50 cm⁻¹ raised to that, which understates the entropy of what is loosely bound.", "°C": [200, 300, 400], "forward": {"rev-vdW-DF2_zero_point_change_to_the_top_eV": 0.13, "rev-vdW-DF2_prefactor_over_the_top_at_300_°C_per_s": "1.3e+13", "log10_rate_constant_per_s": {"rev-vdW-DF2": [-4.3, -1.2, 0.9], "r²SCAN+rVV10": [-5.9, -2.6, -0.3], "optB88-vdW": [-4.2, -1.2, 1.0], "RPBE": [-4.9, -1.7, 0.5], "range": [1.7, 1.4, 1.3], "range_without_RPBE": [1.7, 1.4, 1.3]}}, "backward": {"rev-vdW-DF2_zero_point_change_to_the_top_eV": -0.05, "rev-vdW-DF2_prefactor_over_the_top_at_300_°C_per_s": "2.7e+12", "log10_rate_constant_per_s": {"rev-vdW-DF2": [5.9, 7.1, 7.9], "r²SCAN+rVV10": [5.8, 7.0, 7.8], "optB88-vdW": [5.8, 7.0, 7.8], "RPBE": [4.0, 5.5, 6.6], "range": [1.9, 1.6, 1.3], "range_without_RPBE": [0.1, 0.1, 0.1]}}}, "in_rev-vdW-DF2": {"apart": {"Mo(N(CH3)2)*": "Mo to 6 Mo; N to 1 Mo", "H*": "H to 2 Mo", "Mo*": "Mo to 6 Mo", "HN(CH3)2*": "N to 1 Mo"}, "along_the_path": {"before": {"eV_against_the_top_on_the_structures_mesh": -0.78, "parting_Mo1–N6_Å": 2.27, "forming_N6–H11_Å": 1.03, "bonded": "Mo to 6 Mo"}, "top": {"eV_against_the_top_on_the_structures_mesh": 0.0, "parting_Mo1–N6_Å": 2.95, "forming_N6–H11_Å": 1.04, "bonded": "Mo to 6 Mo; N to 1 Mo"}, "after": {"eV_against_the_top_on_the_structures_mesh": -0.02, "parting_Mo1–N6_Å": 3.27, "forming_N6–H11_Å": 1.04, "bonded": "Mo to 6 Mo; N to 1 Mo"}}, "at_the_top": {"bonds_to_the_slab_Å": {"Mo1–Mo(s)": [2.4, 2.59, 2.6, 2.93, 2.93, 3.04], "N6–Mo(s)": [2.56]}, "own_bonds_Å": {"C2–N6": 1.47, "N6–C7": 1.48}, "bader_charge_e": -0.13, "bader_charges_e": {"Mo1": -0.05, "C2": 0.3, "N6": -1.02, "C7": 0.29}, "work_function_eV": {"clean": 4.45, "with_it": 3.72}, "d_band_centre_of_the_bonded_atoms_when_clean_eV": -0.2, "largest_move_of_a_slab_atom_Å": 0.19, "wavenumbers_cm-1": "107i 47 73 81 106 123 170 185 210 224 259 415 825 935 983 1036 1103 1154 1204 1369 1385 1390 1406 1418 1426 1445 2843 2885 2922 2950 2982 2993 3133", "structure_Å": "Mo1 0.00 0.00 0.70; C2 0.58 2.19 2.90; H3 1.56 2.55 2.57; H4 0.37 2.55 3.92; H5 0.63 1.08 2.94; N6 -0.45 2.63 1.95; C7 -1.81 2.38 2.47; H8 -2.55 2.82 1.79; H9 -1.93 2.80 3.48; H10 -2.01 1.29 2.50; H11 -0.36 3.66 1.83; Mo(s) -0.91 0.28 -1.51; Mo(s) 1.15 -1.64 -1.44; Mo(s) 2.06 0.77 -0.68; Mo(s) 0.05 2.64 -0.56; Mo(s) -2.91 -0.54 0.01; Mo(s) -0.85 -2.36 0.04"}}, "run_times": ["a search for a fragment's poses with the learned potential PET-MAD (76 atoms): 389 s on 16 vCPUs (Intel Xeon).", "a search for a step's saddles with the learned potential PET-MAD (77 atoms): 1,607 s on 16 vCPUs (AMD EPYC).", "rev-vdW-DF2 search for a saddle and its ends in our DFT code, with the learned potential PET-MAD choosing the steps, 2 runs (77 atoms): 1,233 to 1,696 s each on 16 vCPUs (AMD EPYC, Intel Xeon).", "rev-vdW-DF2 relaxation of a slab in our DFT code (66 atoms): 29 s on 16 vCPUs (AMD EPYC).", "rev-vdW-DF2 single point on a slab in our DFT code, with a search for lower electronic states, 3 runs (66 to 77 atoms): 16 to 619 s each on 16 vCPUs (AMD EPYC).", "r²SCAN+rVV10 single point on a slab in our DFT code, with a search for lower electronic states, 2 runs (66 to 77 atoms): 117 to 224 s each on 16 vCPUs (AMD EPYC, Intel Xeon).", "optB88-vdW single point on a slab in our DFT code, with a search for lower electronic states, 2 runs (66 to 77 atoms): 36 to 424 s each on 16 vCPUs (AMD EPYC, Intel Xeon).", "RPBE single point on a slab in our DFT code, with a search for lower electronic states, 2 runs (66 to 77 atoms): 34 to 60 s each on 16 vCPUs (AMD EPYC, Intel Xeon).", "searches for saddles and their ends with a learned potential, and not DFT (77 atoms): 24 s on one shared H100.", "rev-vdW-DF2 force constants of an adsorbate by finite differences in our DFT code, 2 runs (77 atoms): 900 to 1,363 s each on 16 vCPUs (AMD EPYC, Intel Xeon)."]}